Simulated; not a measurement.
{"formula": "Fe3Sn2", "space_group": "R-3m", "property": "sound speeds, the Debye temperature, and rough estimates of the thermal conductivity", "method": {"name": "Christoffel's equation for sound, starting from the crystal as relaxed in BLYP", "program": "dft", "run_in": "BLYP", "by_quantity": ["Debye temperature, longitudinal speed of sound, transverse speed of sound: BLYP, from the elastic constants"], "in_general": "The elastic constants, from strained cells in the ground state's own method, give the speeds and the Debye temperature. Cahill's model gives the conductivity of a glass, and Slack's formula a rough one for the crystal, with no scattering calculated and the anharmonicity guessed from Poisson's ratio. In our test on 51 measured crystals, with r²SCAN's elastic constants, Slack's was typically off by a factor of 2.6, either way. The ground state's own program gives the stresses. Our own scripts fit the elastic constants to them, and apply the published formulas."}, "structure": {"cell": {"a": 5.444, "c": 20.309}, "sites": [["Fe", "18h", 0.1552, 0.8448, 0.4468], ["Sn", "6c", 0, 0, 0.1095], ["Sn", "6c", 0, 0, 0.3291]], "relaxed_in": "BLYP", "starting_structure": "a calculated one from the Materials Project"}, "values": {"longitudinal_sound_speed_of_a_polycrystal_in_km/s": 4.25, "shear_sound_speed_of_a_polycrystal_in_km/s": 2.35, "Debye_mean_of_the_sound_speeds_in_km/s": 2.62, "highest_sound_speed_in_any_direction_in_km/s": 4.35, "lowest_sound_speed_in_any_direction_in_km/s": 2.16, "acoustic_impedance_of_a_polycrystal_in_MRayl": 32.9, "Debye_temperature_from_the_elastic_constants_in_K": 301, "least_lattice_thermal_conductivity_at_300_K_by_Cahill's_model_in_W/(m_K)": 0.69, "lattice_thermal_conductivity_at_300_K_by_Slack's_formula_in_W/(m_K)": null}, "notes_on_the_results": {"notes": ["Sound, from the elastic constants by the DFT code's BLYP: in a polycrystal 4.25 km/s lengthwise and 2.35 in shear, from a bulk modulus of 82.8 GPa, a shear modulus of 42.9 GPa and a density of 7.74 g/cm³. Its acoustic impedance is 32.9 MRayl.", "The three waves' speeds in km/s are 4.29, 2.44 and 2.16 along a; 4.35, 2.37 and 2.37 along c. Over all directions they range from 2.16 to 4.35.", "Debye temperature: 301 K, from a mean speed of 2.62 km/s, which is over the single crystal's directions and weights the slowest waves most.", "Cahill's model gives 0.69 W/(m K) at 300 K for the conductivity that its lattice would have as a glass, which is roughly the least that it could have.", "In BLYP it is a metal, whose electrons carry and scatter heat, so Slack's estimate is left out."]}, "run_times": {"this_calculation": ["BLYP relaxation in a fixed cell for the elastic constants, 5 runs (10 atoms, 13×13×13 k-mesh, spin-polarised): from 53 s (3 steps) to 11 min (6 steps) on 16 vCPUs, summing to 37 min."]}}